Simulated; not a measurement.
{"formula": "C10H12F8", "space_group": "P2_1/c", "property": "band gap", "method": {"name": "HSE06, without phonons or spin–orbit coupling, but for the values that name the coupling", "program": "dft", "known_error": "In our tests on crystals of molecules or rare-gas atoms, HSE06's gap was 2 to 4.6 eV narrower than our G₀W₀'s and 3.8 narrower than one measured band gap, though 0.3 above one edge of absorption."}, "values": {"band_gap_eV": 8.81, "gap_type": "direct", "valence_top_at": "Γ", "conduction_bottom_at": "Γ", "least_direct_gap_eV": 8.81, "band_gap_with_spin_orbit_eV": 8.81}, "structure": {"cell": {"a": 6.604, "b": 10.514, "c": 8.762, "beta": 123.44}, "sites": [["C", "4e", 0.0298, 0.1034, 0.2248], ["C", "4e", 0.2943, 0.0901, 0.3822], ["C", "4e", 0.3039, 0.008, 0.5319], ["C", "4e", 0.3927, 0.2221, 0.4607], ["C", "4e", 0.4378, 0.026, 0.3128], ["H", "4e", 0.1997, 0.579, 0.9689], ["H", "4e", 0.2164, 0.0581, 0.5897], ["H", "4e", 0.2635, 0.2241, 0.9757], ["H", "4e", 0.3404, 0.5588, 0.7351], ["H", "4e", 0.4365, 0.7149, 0.9069], ["H", "4e", 0.4471, 0.0888, 0.2178], ["F", "4e", 0.0009, 0.178, 0.0888], ["F", "4e", 0.0744, 0.0094, 0.8515], ["F", "4e", 0.106, 0.6562, 0.2195], ["F", "4e", 0.4388, 0.2077, 0.8472]], "relaxed_in": "r²SCAN+rVV10", "starting_structure": "a measured one from the Crystallography Open Database"}, "ground_state": {"method": "r²SCAN+rVV10", "program": "dft", "energy_above_hull_meV_per_atom": 176, "band_gap_eV": 7.61, "magnetic_order": "none"}, "notes_on_the_results": {"notes": ["Spin–orbit coupling doesn't change the gap in r²SCAN on this structure, and so is taken not to change HSE06's.", "The remaining notes are on the crystal's structure and ground state.", "Its volume ends 10% smaller than in the measured structure from which it began. The calculation leaves out thermal and zero-point expansion."]}, "run_times": {"this_property": ["HSE06 single point with band energies (60 atoms, 12 k-points, bands at 9 k-points): 28 s on 16 vCPUs (AMD EPYC).", "r²SCAN single point, 2 runs (60 atoms): 11 s (20 k-points) and 13 s (90 k-points) on 16 vCPUs.", "r²SCAN single point with band energies, 2 runs (60 atoms, 20 k-points): 12 s (bands at 30 k-points) and 23 s (bands at 76 k-points) on 16 vCPUs (AMD EPYC).", "r²SCAN+SOC single point with band energies (60 atoms, 20 k-points, with a search for the band edges over many further k-points): 42 s on 16 vCPUs (Intel Xeon).", "Together these used 34 vCPU-minutes.", "Of these, the runs added for a study of the band edges with spin–orbit coupling (methods run: r²SCAN, r²SCAN+SOC) used 27 vCPU-minutes.", "A calculation may also rest on runs that weren't added for it."]}}